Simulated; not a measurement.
{"film": "amorphous TiSi₂O₆", "guest": "Zn", "method": "Plane-wave PAW DFT in our DFT code, at Γ, in fixed periodic cells with one added atom of the guest. Many starts were proposed by a learned potential, and r²SCAN found every structure here, with a cutoff of 330 eV, coarse grids and a held total spin. Energies are single points at those structures, with a free spin and the program's search for lower electronic states, in r²SCAN, r²SCAN+rVV10 and PBEsol at 570 eV, and in HSE06 and DD-PBE0 at 510 eV. (The cutoffs are smooth, and the program's warnings quote their upper ends, 10% higher.) Another method may prefer another site, spin or path than r²SCAN's. DD-PBE0 is PBE0 with 1/ε∞ of exact exchange, here 0.37. A full shell with a wide gap was tested for a magnetic state only in r²SCAN. There is no spin–orbit coupling, and no thermal or zero-point term. A cell's highest filled and lowest empty Kohn–Sham levels are given where they lie at the guest, shifted for its images, which can put them outside the gap.", "cells": "The film is modelled by 5 periodic cells, with no surface, which were chosen from 8 for a low energy and a wide gap. They were quenched from the melt, with springs to keep hot anions from pairing: 3 by the learned potential NEP89, under 1 GPa, at a median of about 10 K/ps and 2 by the learned potential PET-MAD-S 1.6 at a median of about 300 K/ps. The learned potential PET-MAD-S 1.6 then annealed each briefly and kept whichever of 210 or more local disturbances lowered it, and r²SCAN+rVV10 relaxed it to zero stress. This record uses 2 of them.", "check_against_measurements": "We found no measured energy of solution or charge level to check these against. Ten ions' bonds in silica, two silicate glasses and As₂Se₃ were a mean of 3.7% from those in X-ray absorption, and mostly too long, which missed our mark of 3%. The measured ions have compensating charges nearby, which these lack, and six are in a glass of another composition.", "known_errors": "Cells scatter by a median 0.14 eV, and in 10 trials another seed's first search moved the stablest energy by a mean of 0.15 eV (each about 6% of a typical one), and at worst by 0.65 eV. In cells four times as large, 9 energies at charge +1 moved by a mean of 0.02 eV (about 1%), 16 at +2 by 0.10 eV (2%), and 10 at higher charges by 0.25 eV (5%), and at worst by 0.53 eV. About a tenth of charged sites have a potential that is centred away from the guest, and can be further off. VASP's r²SCAN, at the same structures, differed from 21 energies of solution by a mean of 0.04 eV (1.5%). A search twice as hard found a site over 0.1 eV lower for 16 of 81 charges, and ended that much higher for 3. Real films have rarer and deeper sites, and other defects, than a few small cells do, and their density may differ.", "film_alone": {"atoms_in_a_cell": {"O": 72, "Si": 24, "Ti": 12}, "density_g_per_cm3": 2.47, "r²SCAN_permittivity_at_Γ_as_a_median_of_three_cells": {"static": 5.7, "optical": 2.7}, "gap_at_Γ_eV": {"r²SCAN": 3.78, "r²SCAN+rVV10": 3.78, "PBEsol": 3.38, "HSE06": 5.08, "DD-PBE0": 7.1}}, "definitions": "An energy of solution is that of moving one atom from its own crystal (hcp Zn, relaxed in each semilocal method on a dense mesh), or from the vacuum, to the lowest site found in a cell. Any electrons go to or from the middle of that method's gap. A real contact sets another Fermi level, and each eV higher adds the charge × 1 eV, so a negative energy needn't mean that the metal dissolves. A charge is the whole cell's, and needn't be the guest's oxidation state. Its images are corrected by Kumagai and Oba's scheme. Charges from 0 to +2 were tried. A learned potential relaxed over 100 starts in a cell, in its voids and its bonds, and at each charge r²SCAN relaxed the lowest few and some others. In cell 1 r²SCAN also started from low sites found there for W, Mo and Ni. In cell 2 r²SCAN also started from low sites found there for Ir, Ni and Rh. The guest replaces no atom, so a slow reaction with the film could end lower. A charge has values only if r²SCAN leaves no loose electron, hole or spin in the film in at least half of the cells, though the film's own bonds may take up or give a pair of electrons. A level under 0 or over the gap lies in a band. Two of the film's atoms count as bonded up to 0.33 Å over their covalent radii's sum, unless both are Si, Ge, B or P and they share two or more N, O or C neighbours. A bond is listed as broken or made only if their distance also changes by over 0.5 Å, and a metal's contacts with metals, Si or Ge aren't listed.", "stablest_charge_at_mid-gap": {"r²SCAN": "+2", "r²SCAN+rVV10": "+2", "PBEsol": "+2", "HSE06": "+2", "DD-PBE0": "+2"}, "its_mean_energy_of_solution_eV": {"from_its_crystal": {"r²SCAN+rVV10": -0.97, "PBEsol": -0.53}, "from_the_free_atom": {"r²SCAN": -2.38, "r²SCAN+rVV10": -2.66, "PBEsol": -2.11, "HSE06": -2.28, "DD-PBE0": -2.75}}, "mean_charge_levels_over_the_valence_edge_eV": {"r²SCAN": {"+2/0": 2.97}, "r²SCAN+rVV10": {"+2/0": 2.98}, "PBEsol": {"+2/0": 2.71}, "HSE06": {"+2/0": 3.68}, "DD-PBE0": {"+2/0": 4.81}}, "methods_agree_on": {"the_stablest_charge": true, "the_sign_from_its_crystal": true, "the_sign_from_the_free_atom": true}, "by_charge": {"0": {"mean_from_its_crystal_eV": {"r²SCAN": 1.26, "r²SCAN+rVV10": 1.21, "PBEsol": 1.51}, "mean_from_the_free_atom_eV": {"r²SCAN": -0.21, "r²SCAN+rVV10": -0.47, "PBEsol": -0.08, "HSE06": 0.0, "DD-PBE0": -0.23}, "r²SCAN_lowest_sites": {"cell 1": {"from_its_crystal_eV": 1.18, "film's_bonds_changed": {"broken": {"Si–O": 1, "Ti–O": 3}, "made": {"Ti–O": 3}}, "neighbours_Å": "O 1.90, O 1.95, O 1.96, O 1.97", "guest's_Bader_charge_e": 1.37, "cell's_moment_μB": 0.0, "atoms_within_3.6_Å_of_the_guest_xyz": "O -0.61 1.21 -1.34; O -0.45 -0.74 1.75; O 1.55 1.14 0.33; O 0.27 -1.89 -0.49; Ti 1.22 2.29 -1.39; Si -0.95 0.42 2.76; Ti -0.31 -2.82 1.09; O -2.07 1.25 1.93; Si 2.88 0.63 1.09; Si -1.99 1.11 -2.18; O 2.18 0.91 -2.31; Si 0.99 -2.62 -1.77; O 1.22 -1.48 -2.89; O 3.22 -0.97 0.99; O 0.18 1.48 3.20; O -2.20 -0.40 -2.78"}, "cell 2": {"from_its_crystal_eV": 1.35, "film's_bonds_changed": "none", "neighbours_Å": "none (the nearest is O at 3.14)", "guest's_Bader_charge_e": 0.11, "cell's_moment_μB": 0, "highest_filled_level": {"over_the_film's_valence_edge_eV": 2.18, "share_on_the_guest": 0.78}, "atoms_within_3.6_Å_of_the_guest_xyz": "O 0.32 -0.23 3.12; O 0.99 -0.18 -2.99; O 0.95 -2.72 1.65; O -2.65 1.94 0.85; O -0.53 2.09 -2.64; O -2.91 -1.17 1.52; Ti -3.48 0.33 0.69"}}}, "+2": {"mean_from_its_crystal_eV": {"r²SCAN+rVV10": -0.97, "PBEsol": -0.53}, "mean_from_the_free_atom_eV": {"r²SCAN": -2.38, "r²SCAN+rVV10": -2.66, "PBEsol": -2.11, "HSE06": -2.28, "DD-PBE0": -2.75}, "r²SCAN_lowest_sites": {"cell 1": {"from_its_crystal_eV": -1.07, "charge_correction_in_that_eV": 0.74, "film's_bonds_changed": {"broken": {"Ti–O": 2}, "made": {"Ti–O": 4}}, "neighbours_Å": "O 1.85, O 1.98, O 2.09, O 2.20", "guest's_Bader_charge_e": 1.4, "cell's_moment_μB": 0, "highest_filled_level": {"over_the_film's_valence_edge_eV": -0.83, "share_on_the_guest": 0.03}, "atoms_within_3.6_Å_of_the_guest_xyz": "O -1.68 -0.76 -0.19; O 1.39 0.84 1.13; O 0.86 -0.44 -1.85; O 0.33 -1.20 1.82; O 0.48 -2.72 -0.62; Si 0.51 -2.04 -2.06; Si 1.16 -0.09 2.72; O -1.98 2.03 -1.27; Ti 0.24 -2.97 1.19; Si -3.16 -0.72 0.40; Si 2.50 2.10 1.10; O 1.23 2.23 -2.52"}, "cell 2": {"charge_correction_in_that_eV": 1.08, "film's_bonds_changed": "none", "neighbours_Å": "O 1.85, O 2.00, O 2.10, O 2.16", "guest's_Bader_charge_e": 1.41, "cell's_moment_μB": 0, "atoms_within_3.6_Å_of_the_guest_xyz": "O -1.04 0.09 1.53; O 1.13 -0.93 -1.35; O -0.77 1.59 -1.14; O 1.58 1.46 -0.15; Si 0.77 2.11 -1.44; O 2.20 -0.08 1.79; O 1.84 -2.41 0.74; Si 2.53 1.39 1.21; Si 2.34 -1.97 -0.72; O -0.54 2.76 1.48; Si 1.45 -0.28 -2.93; Si -1.95 -0.90 2.50; O 1.25 1.32 -2.76; Ti -1.97 1.83 2.09"}}}}, "charges_with_no_value": {"+1": "In r²SCAN an electron lies in the film, away from the guest, in most or all of the cells."}, "doubts": ["Some of these results are doubtful; see the notes after them."], "notes_on_the_results": {"doubts": ["At charge 0 in cell 1, in r²SCAN, r²SCAN+rVV10, PBEsol and HSE06, an electron lies in the film, away from the guest.", "At charge 0 in cell 1, the state in HSE06 and DD-PBE0 has opposite spins on different atoms, but the structure was found without spin.", "At charge 0, the cells' sites rank quite differently in DD-PBE0 than in r²SCAN, so the mean there is probably too high, and its levels unsure.", "At charge +2 in cell 1, the film ends 0.06 eV lower in r²SCAN once the guest is taken out again, and that gain isn't counted."]}, "run_times": ["the guest's starting places, by geometry alone, 2 runs: 10 to 26 s each on 4 vCPUs (AMD EPYC 9755).", "relaxations with a learned potential, and not DFT, 12 runs (109 atoms): 5 to 24 s each on one shared H100.", "relaxations at each charge, in r²SCAN at the searches' cutoff, in our DFT code, 2 runs (109 atoms): 36 to 53 s each on one H100.", "relaxations at each charge, in r²SCAN at the searches' cutoff, in our DFT code, 4 runs (109 atoms): 207 to 298 s each on 4 vCPUs (AMD EPYC 9755).", "single points in r²SCAN, then r²SCAN+rVV10, then PBEsol, with the search for lower states, in our DFT code, 6 runs (108 to 109 atoms): 96 to 1,060 s each on 8 vCPUs (AMD EPYC, AMD EPYC 9755).", "single points in HSE06, then DD-PBE0, with the search for lower states, in our DFT code, 2 runs (108 atoms): 19 to 23 s each on one H200.", "relaxations of the film with the guest taken out, in r²SCAN at the searches' cutoff, in our DFT code, 2 runs (108 atoms): 147 to 355 s each on 4 vCPUs (AMD EPYC 9755).", "single points in r²SCAN, with the search for lower states, in our DFT code (108 atoms): 235 s on 8 vCPUs (AMD EPYC 9755).", "single points in HSE06, then DD-PBE0, with the search for lower states, in our DFT code, 4 runs (109 atoms): 16 to 50 s each on one H100.", "the free atom in r²SCAN, in our DFT code (1 atoms): 19 s on 8 vCPUs (AMD EPYC).", "the free atom in r²SCAN+rVV10, in our DFT code (1 atoms): 18 s on 8 vCPUs (AMD EPYC).", "the free atom in PBEsol, in our DFT code (1 atoms): 8 s on 8 vCPUs (AMD EPYC).", "the free atom in HSE06, in our DFT code (1 atoms): 29 s on 8 vCPUs (AMD EPYC).", "the free atom in DD-PBE0, in our DFT code (1 atoms): 42 s on 8 vCPUs (AMD EPYC 9755).", "the guest's own crystal, relaxed in r²SCAN, in our DFT code (2 atoms): 11 s on 8 vCPUs (AMD EPYC).", "the guest's own crystal, relaxed in r²SCAN+rVV10, in our DFT code (2 atoms): 12 s on 8 vCPUs (AMD EPYC).", "the guest's own crystal, relaxed in PBEsol, in our DFT code (2 atoms): 8 s on 8 vCPUs (AMD EPYC)."]}